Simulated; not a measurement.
{"formula": "BaEr2ZnO5", "space_group": "Pnma", "property": "the electronic and static permittivities, Born charges and optical vibrations at Γ", "method": {"name": "the dielectric response, starting from the crystal as relaxed in PBE", "program": "our DFT code", "run_in": "PBE", "as_run": ["Our DFT code calculated the response to a field and the vibrations at Γ by perturbation theory in PBE, for the relaxed crystal."], "by_quantity": ["birefringence: PBE, of the electrons alone, at long wavelengths; in size", "refractive index: PBE, of the electrons alone, at long wavelengths"], "in_general": "Perturbation theory gives the electronic permittivity and, except in most magnets, the Born charges. Where it can't take the ground state's functional, another stands in. Harmonic vibrations give the ions' part. Against measurements, r²SCAN's electronic permittivity was typically 5% off (HSE06's 2%), at worst 31% high or 66% low, and the top frequency 3%. Across 120 crystals, r²SCAN's static permittivity was typically 4% off below 20, and 21% above. Our DFT code gives the electrons' response and force constants. A repeat uses VASP. Our own scripts take slopes where runs give only forces or Berry phases, impose symmetry and sum rules, find the modes, and apply Gonze and Lee's formulas.", "caveats": ["Our PAW files hold the 4f electrons of Er in the core, as those of a trivalent ion, so its 4f moments and levels are left out unless a method treats that shell by name."]}, "notes": ["Our DFT code calculated the response to a field and the vibrations at Γ by perturbation theory in PBE, for the relaxed crystal."], "structure": {"cell": {"a": 12.321, "b": 5.707, "c": 7.081}, "sites": [["Ba", "4c", 0.1016, 0.25, 0.0777], ["Er", "4c", 0.2081, 0.25, 0.6189], ["Er", "4c", 0.4256, 0.25, 0.9002], ["Zn", "4c", 0.3502, 0.25, 0.3085], ["O", "4c", 0.3996, 0.25, 0.5766], ["O", "8d", 0.0662, 0.5005, 0.6622], ["O", "8d", 0.2244, -0.0003, 0.3592]], "relaxed_in": "PBE", "starting_structure": "a measured one from the Crystallography Open Database"}, "values": {"electronic_permittivity": 4.52, "static_permittivity": 22.2, "refractive_index": 2.125, "birefringence": 0.022, "lowest_optical_vibration_at_Γ_in_cm⁻¹": 49, "highest_vibration_at_Γ_without_the_longitudinal_shift_in_cm⁻¹": 583, "highest_vibration_at_Γ_with_the_longitudinal_shift_in_cm⁻¹": 583}, "notes_on_the_results": {"notes": ["Electronic permittivity ε∞, with the ions held: 4.55 along a, 4.53 along b and 4.46 along c, with a mean of 4.52. Well below the gap and above the vibrations, the mean gives a refractive index of 2.125, and the birefringence is 0.022.", "Born charges in e, as means over directions, with their range over an element's sites: Ba +2.81, Er +3.67 to +3.82, Zn +2.08, O −2.50 to −2.43.", "Static permittivity, with the ions free and the cell held: 20.8 along a, 24.4 along b and 21.3 along c, with a mean of 22.2. Of the 17.7 that the ions add to the mean, 2.24 comes from the vibration at 200 cm⁻¹ (kinetic energy 83% O and 17% Zn), 2.14 from that at 256 cm⁻¹ (76% O and 14% Er) and 1.85 from that at 274 cm⁻¹ (77% O and 19% Zn). The lowest vibration that adds 0.1 or more is at 66 cm⁻¹ (68% Ba and 27% Er), and adds 0.28. The polar vibrations' mean frequency, weighted by what each adds and taken over inverse squares, is 146 cm⁻¹.", "Optical vibrations at Γ, without the longitudinal shift, run from 49 to 583 cm⁻¹, and number 105. The lowest one's kinetic energy is 53% Er, 19% O and 19% Ba, and the highest one's 99% O. With the field that a long polar wave brings, the polar vibrations reach 581 cm⁻¹ at most, so the highest frequency is still the 583 of one that isn't polar."]}, "run_times": {"this_calculation": ["Our DFT code, PBE DFPT Γ-point phonons, permittivity and Born charges with their ground state (36 atoms, 24 k-points, 192-point k-mesh for the field's response in a reduced basis): 15 min on 16 vCPUs (AMD EPYC)."]}}